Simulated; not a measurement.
{"property": "adsorption energy", "adsorbate": "aniline", "adsorbate_name": "aniline", "adsorbate_formula": "C6H7N", "surface": "a free monolayer of MoSe₂", "series": ["Adsorption of aniline on layered materials, changing the material"], "definition": "The energy of the slab with one adsorbate, less those of the relaxed clean slab and the free adsorbate, so that a negative one means binding. It has no zero-point, thermal or spin–orbit term.", "method": "Plane-wave PAW DFT, with a dipole correction and Gaussian smearing of 0.01 eV, extrapolated to none. r²SCAN+rVV10 relaxed the slabs at a cutoff of 570 eV with a shifted 2×2 mesh. rev-vdW-DF2, RPBE-D3, HSE06-D3 and ωB97M-V are self-consistent single points on those structures, at 510 eV (570 for ωB97M-V). D3 is the dftd3 library's, with zero damping for RPBE and Becke–Johnson damping for HSE06. The free adsorbate is in a box, at Γ, relaxed from a conformer that the learned potential OrbMol chose. The DFT code's cutoffs are the middle of a smooth edge, and its single points have its search for lower electronic states. The slab's runs have no spin, and that with the adsorbate was tested for a magnetic state.", "slab": "The sheet has the bulk crystal's lattice, and one atom is held so that it can't drift. Its cell has 32 Se and 16 Mo, and one adsorbate on one side, which is 0.66 per nm².", "search": "The learned potential PET-MAD with D3 and another learned potential proposed poses from 240 starts and 52 further moves. DFT took a few steps in 10 trials, and went on to relax 5. The search was for the whole molecule, and didn't look for its reactions, whose products may lie much lower. Starts were put in contact, so a barrier may lie between the gas and a structure here.", "known_errors": "Against 9 measured energies of hydrocarbons, N₂ and CO on graphite or graphene, r²SCAN+rVV10 passed our check. It missed them by 0.01 eV on average (3% of their mean), and changes between like cases by 0.02 eV (7%). The other methods' errors in the energies were 6% in rev-vdW-DF2 and 6% in RPBE-D3. No other layered crystal was checked, so this case counts as unchecked. In 76 adsorptions of molecules on silicon and, less often, its oxide and nitride, mostly weak ones, the mean differences from our values corrected to CCSD(T) were 8% (0.05 eV) for r²SCAN+rVV10, 10% for rev-vdW-DF2, 12% for ωB97M-V, 15% for RPBE-D3 and 17% for HSE06-D3. In 70 random cases, two searches that were at least as thorough as this one differed by over 0.05 eV in five (by up to 1.2 eV, or about 50%), and in a sixth only one of them found a minimum with the molecule whole. So a lower structure is missed in a few per cent or more. In 25 cases, 1.3 to 2 times the area moved the energy by 0.02 eV on average (1%), and 0.19 at most. In 27 cases on nine crystalline faces, a slab half as thick again moved it by 0.01 eV on average (1%) and 0.08 at most, but on rutile TiO₂(110) the thickness moved it by up to 0.3 eV (12%).", "adsorption_energy_eV": {"r²SCAN+rVV10": -0.63, "rev-vdW-DF2": -0.57, "RPBE-D3": -0.69, "HSE06-D3": -0.87, "ωB97M-V": -0.74}, "agreement": "The 5 functionals agree on the sign. They span 0.30 eV, or 48% of r²SCAN+rVV10's value.", "log10_of_the_desorption_rate_per_s": {"about": "Only an estimate, which takes the binding energy for the barrier. Its prefactor of 1e16 per second is assumed, and could be off by two or three powers of ten. Each 0.1 eV of error in the energy is about another, and r²SCAN+rVV10 mostly binds too strongly, so the true rate is probably higher, and may lie outside the range. A reaction may come first.", "150 °C": {"r²SCAN+rVV10": 8, "range_over_the_functionals": [6, 9]}, "300 °C": {"r²SCAN+rVV10": 10, "range_over_the_functionals": [8, 11]}}, "in_r²SCAN+rVV10": {"geometry": {"about": "A bond here is a distance within 0.4 Å of the sum of two covalent radii, or 0.3 Å with H.", "binding": "No atom of it is within bonding distance of the surface, and it has no ordinary hydrogen bond.", "pair_that_comes_nearest_to_a_bond_ang": {"adsorbate C to surface Se": 3.47}, "height_of_its_lowest_C_over_the_outermost_Se_ang": 3.19, "largest_move_in_the_slab_but_for_H_ang": {"Se": 0.01}, "shortest_distance_to_its_periodic_images_ang": 7.87}, "parts_of_the_energy_eV": {"straining_the_slab": 0.0, "straining_the_adsorbate": 0.0, "joining_the_two_in_those_shapes": -0.63}, "rVV10's_term_within_the_whole_eV": -0.4, "bader_charges_e": {"net_on_the_adsorbate's_atoms": 0.03}, "dipole_of_the_free_adsorbate_debye": 1.7, "shift_of_the_vacuum_level_on_adsorption_eV": 0.04, "other_relaxed_structures": [{"binding": "No atom of it is within bonding distance of the surface. It donates 1 hydrogen bond.", "energy_from_the_same_zero_eV": -0.26}], "structure": {"about": "In Å, from the slab's nearest atom, with z along the outward normal.", "cell_ang": [[13.222, 0.0, 0.0], [-6.611, 11.45, 0.0], [0.0, 0.0, 24.0]], "adsorbate": ["N -1.66 0.00 3.29", "C -1.66 -1.38 3.21", "C -0.45 -2.10 3.20", "C -0.46 -3.48 3.19", "C -1.66 -4.19 3.19", "C -2.86 -3.48 3.19", "C -2.86 -2.09 3.20", "H -0.82 0.46 2.96", "H -2.49 0.46 2.96", "H 0.49 -1.56 3.20", "H 0.48 -4.02 3.19", "H -1.66 -5.27 3.19", "H -3.80 -4.01 3.18", "H -3.80 -1.55 3.20"], "nearest_atoms_of_the_slab": ["Se 0.00 0.00 0.00", "Se -3.31 0.00 0.00", "Se -1.65 -2.85 -0.01", "Se -4.96 -2.85 0.00", "Se 1.65 -2.85 0.00", "Se -3.30 -5.71 0.01", "Se -0.01 -5.71 0.01", "Se -1.66 2.86 0.01", "Se -6.61 0.01 0.00", "Se 3.30 0.01 0.00"]}}, "orbital_levels_from_the_vacuum_eV": {"about": "A thin slab's edges differ from a thick crystal's, and may be those of either face. An empty level within 1.2 eV of the vacuum is left out.", "r²SCAN+rVV10": {"clean_slab_over_the_whole_zone": {"highest_filled": -5.58, "lowest_empty": -4.02}, "free_adsorbate": {"highest_filled": -5.13}, "with_the_adsorbate_on_the_mesh": {"highest_filled": -5.48, "lowest_empty": -4.01, "shares_of_those_on_the_adsorbate": [0.96, 0.0]}}, "HSE06": {"clean_slab_over_the_whole_zone": {"highest_filled": -5.73, "lowest_empty": -3.82}, "free_adsorbate": {"highest_filled": -5.62}, "with_the_adsorbate_on_the_mesh": {"highest_filled": -5.84, "lowest_empty": -3.84, "shares_of_those_on_the_adsorbate": [0.05, 0.0]}}}, "runs_below": "They are those on the slab with its adsorbate, and any that ran out of memory. The references' had like inputs, and are left out with their warnings. The first steps were stopped after six on purpose, which the DFT code can call a failure.", "run_times": ["relaxations with a learned potential, and not DFT (62 atoms): 47 s on one shared H100.", "search for poses with the learned potential PET-MAD-S 1.6.0 and D3 (62 atoms): 493 s on 16 vCPUs (Intel Xeon).", "r²SCAN+rVV10 first steps from several poses in the DFT code, 3 runs (62 atoms): 532 to 2,177 s each on 8 vCPUs (AMD EPYC, Intel Xeon).", "r²SCAN+rVV10 relaxation, 5 runs (62 atoms): 61 to 628 s each on 8 vCPUs (AMD EPYC, Intel Xeon).", "r²SCAN+rVV10 single point, 3 runs (62 atoms): 347 to 539 s each on 16 vCPUs (AMD EPYC).", "rev-vdW-DF2 and RPBE single points (62 atoms): 90 s on 8 vCPUs (AMD EPYC).", "run in the DFT code that needed more memory, 2 runs: 437 to 1,094 s each on 8 vCPUs (AMD EPYC).", "HSE06 single point (62 atoms): 564 s on 16 vCPUs (AMD EPYC).", "ωB97M-V single point (62 atoms): 4,968 s on 16 vCPUs (Intel Xeon)."]}